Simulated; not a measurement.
{"formula": "Hf6FePt2", "space_group": "Amm2", "property": "magnetic ground state among collinear orders", "method": {"name": "r²SCAN", "program": "dft", "known_error": "On metals of V to Ni other than oxides and halides in our tests, it told rightly whether a magnet has a net moment or is an antiferromagnet in 82 of 96, made strong magnets' net moments 14% too large on average, and gave moments to 13 of 22 that have no magnetic order. Its competing phases and elements may have used any of our builds. Put on one zero, their energies agreed within 0.13 meV per atom in nine of ten, but about one magnetic run in fifty ended in another state."}, "notes": ["The values leave out spin–orbit coupling.", "r²SCAN puts the magnetic metals Cr, Fe and Co too low in energy beside many of their compounds, so one that has been made can seem unstable, most of all where that element is among its competing phases."], "structure": {"cell": {"a": 3.358, "b": 13.708, "c": 7.444}, "sites": [["Hf", "2a", 0, 0, 0], ["Hf", "2b", 0.5, 0, 0.3615], ["Hf", "4d", 0, 0.1931, 0.3586], ["Hf", "4e", 0.5, 0.1284, 0.6994], ["Fe", "2a", 0, 0, 0.6268], ["Pt", "4e", 0.5, 0.1619, 0.0645]], "relaxed_in": "r²SCAN", "starting_structure": "a calculated one from the Alexandria database"}, "values": {"magnetic_order": "none", "kind_of_order_is_decided_in_this_method": true, "net_moment_μB_per_formula_unit": 0.0}, "ground_state": {"method": "r²SCAN", "program": "dft", "energy_above_hull_meV_per_atom": 97}, "notes_on_the_results": {"notes": ["No lower state came from starting with parallel or opposed spins."]}}